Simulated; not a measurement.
{"formula": "La2Ag3Ga4Al", "space_group": "P-4m2", "property": "orbital make-up of the electronic states", "method": {"name": "r²SCAN, with Löwdin's projections of the states", "program": "our DFT code", "known_error": "In our tests on 61 crystals, our DFT code and VASP agreed within 0.05 eV on a centre and 1 point on a share nine times in ten, but another choice of orbitals often changes a share by 10 to 60% of itself, and typically moves a centre by 0.1 eV, or by 0.3 for an early metal's d and 0.7 for a metal's p."}, "notes": ["Our DFT code projects the states on free atoms' orbitals, made orthogonal by Löwdin's method, and our own script averages over energy, so counts and shares are approximate.", "A shell's centre is the mean energy of the middle 80% of its filled states, over all its element's atoms, and its marks are the means around their 10% and 90% points. Its count includes its share of the bonds, so a formally empty shell has one too.", "Energies are from the Fermi level, and states are counted down to −12 eV, or −17 for La 5d, Ga 4s, Ga 4p and Al 3p. A shell may have gaps between its marks, so its centre is a mean and needn't be a level. Weight in a distant band can pull a mark far out, and the centre too.", "Densities of states are of both spins, and are converged to about 5%, except beside narrow peaks and in dips. Those at the Fermi level are averaged over about 0.1 eV, so beside a steep edge they take in its tail.", "The rest of the states lies in shells that aren't named, such as most elements' outer s, or in no orbital, as between the atoms. Most metals' empty p shells aren't projected on, so their neighbours' counts and shares take in part of that weight.", "The d shell of La is wide enough to take in part of the neighbours' states, so its weight in the filled states and at the Fermi level can be too high.", "The f shell of La is empty in the free atom, so its count is mixed in from other states, and its weight in the filled states and at the Fermi level depends much on the projection."], "structure": {"cell": {"a": 4.359, "c": 11.012}, "sites": [["La", "2g", 0, 0.5, 0.25], ["Ag", "1a", 0, 0, 0], ["Ag", "2g", 0, 0.5, 0.6324], ["Ga", "1c", 0.5, 0.5, 0.5], ["Ga", "1d", 0, 0, 0.5], ["Ga", "2g", 0, 0.5, 0.8637], ["Al", "1b", 0.5, 0.5, 0]], "relaxed_in": "r²SCAN", "starting_structure": "a calculated one from the Alexandria database"}, "values": {"filled_shells": {"La 5d": {"electrons_per_atom": 2.1, "centre_eV": -2.14, "lower_mark_eV": -6.6, "upper_mark_eV": -0.3}, "La 4f": {"electrons_per_atom": 0.1, "centre_eV": -1.6, "lower_mark_eV": -5.3, "upper_mark_eV": -0.2}, "Ag 4d": {"electrons_per_atom": 9.7, "centre_eV": -5.4, "lower_mark_eV": -6.2, "upper_mark_eV": -4.3}, "Ga 4s": {"electrons_per_atom": 1.2, "centre_eV": -6.42, "lower_mark_eV": -8.7, "upper_mark_eV": -2.1}, "Ga 4p": {"electrons_per_atom": 2.3, "centre_eV": -2.57, "lower_mark_eV": -6.4, "upper_mark_eV": -0.5}, "Al 3p": {"electrons_per_atom": 2.1, "centre_eV": -3.38, "lower_mark_eV": -7.6, "upper_mark_eV": -0.8}}, "states_at_the_fermi_level_per_eV_per_atom": 0.4, "mean_states_per_eV_per_atom_in_ranges_from_the_fermi_level": {"−1.5 to 0 eV": 0.52, "−0.3 to 0 eV": 0.43, "0 to 0.3 eV": 0.38, "0 to 1.5 eV": 0.34}, "shares_at_the_fermi_level_percent": {"La 5d": 38, "Ga 4p": 37, "Ag 4d": 6, "La 4f": 4, "Al 3p": 4, "Ga 4s": 3, "the rest": 8}, "states_at_the_fermi_level_per_eV_per_atom_of_its_element": {"La 5d": 0.75, "La 4f": 0.089, "Ag 4d": 0.077, "Ga 4s": 0.034, "Ga 4p": 0.37, "Al 3p": 0.15}}, "ground_state": {"method": "r²SCAN", "program": "our DFT code", "energy_above_hull_meV_per_atom": 51, "magnetic_order": "none"}, "notes_on_the_results": {"notes": ["Within 1.5 eV of the Fermi level the density of states, per eV and atom and averaged over about 0.1 eV, is highest (0.69) at −0.80 eV. It stays above half of that from −2.38 to +0.58 eV, which reaches beyond those 1.5 eV. Within 1.5 eV of the Fermi level it is lowest (0.21) at +1.20 eV."]}, "run_times": {"this_property": ["Our DFT code, r²SCAN single point with density of states (10 atoms, 256 k-points, 1,350-point k-mesh for the density of states): 34 s on 16 vCPUs (AMD EPYC)."]}}